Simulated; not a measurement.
{"formula": "Mg2CoH5", "space_group": "P4/nmm", "property": "orbital make-up of the electronic states", "method": {"name": "r²SCAN, with Löwdin's projections of the states", "program": "our DFT code", "known_error": "In our tests on 61 crystals, our DFT code and VASP agreed within 0.05 eV on a centre and 1 point on a share nine times in ten, but another choice of orbitals often changes a share by 10 to 60% of itself, and typically moves a centre by 0.1 eV, or by 0.3 for an early metal's d and 0.7 for a metal's p."}, "notes": ["Our DFT code projects the states on free atoms' orbitals, made orthogonal by Löwdin's method, and our own script averages over energy, so counts and shares are approximate.", "A shell's centre is the mean energy of the middle 80% of its filled states, over all its element's atoms, and its marks are the means around their 10% and 90% points. Its count includes its share of the bonds, so a formally empty shell has one too.", "Energies are from the valence-band top, and states are counted down to −12 eV. A shell may have gaps between its marks, so its centre is a mean and needn't be a level. Weight in a distant band can pull a mark far out, and the centre too.", "The shares of the highest filled and the lowest empty state are means over any states that are degenerate with them. Those within 0.3 eV can differ, since a flatter band nearby can outweigh that state.", "The rest of the states lies in shells that aren't named, such as most elements' outer s, or in no orbital, as between the atoms. Most metals' empty p shells aren't projected on, so their neighbours' counts and shares take in part of that weight."], "caution": "The crystal's structure or ground state is in some doubt; see the notes after the results.", "structure": {"origin_choice": 2, "cell": {"a": 4.415, "c": 6.542}, "sites": [["Mg", "2a", 0.75, 0.25, 0], ["Mg", "2b", 0.75, 0.25, 0.5], ["Co", "2c", 0.25, 0.25, 0.2422], ["H", "2c", 0.25, 0.25, 0.0062], ["H", "8j", 0.0092, 0.0092, 0.2704]], "relaxed_in": "r²SCAN", "starting_structure": "a calculated one from the Materials Project"}, "values": {"filled_shells": {"Co 3d": {"electrons_per_atom": 8.2, "centre_eV": -2.53, "lower_mark_eV": -5.3, "upper_mark_eV": -1.3}, "H 1s": {"electrons_per_atom": 1.4, "centre_eV": -5.78, "lower_mark_eV": -8.8, "upper_mark_eV": -3.4}}, "shares_within_0.3_eV_of_the_valence_band_top_percent": {"Co 3d": 63, "H 1s": 21, "the rest": 16}, "shares_within_0.3_eV_of_the_conduction_band_bottom_percent": {"Co 3d": 57, "H 1s": 32, "the rest": 11}, "shares_of_the_highest_filled_state_percent": {"Co 3d": 70, "H 1s": 24, "the rest": 6}, "shares_of_the_lowest_empty_state_percent": {"Co 3d": 62, "H 1s": 30, "the rest": 8}}, "ground_state": {"method": "r²SCAN", "program": "our DFT code", "energy_above_hull_meV_per_atom": 0, "magnetic_order": "none"}, "notes_on_the_results": {"notes": ["The remaining notes are on the crystal's structure and ground state.", "In r²SCAN, a gap as narrow as this crystal's is often half the real one, or less."]}, "run_times": {"this_property": ["Our DFT code, r²SCAN single point with density of states (16 atoms, 245 k-points, 1,521-point k-mesh for the density of states): 7 s on 16 vCPUs (AMD EPYC)."]}}